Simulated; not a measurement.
{"formula": "Ag2Cr2O7", "space_group": "P-1", "property": "Seebeck coefficient against doping and temperature", "of": {"carriers": "electrons"}, "method": {"name": "Boltzmann equation at a constant relaxation time, on HSE06's bands with spin–orbit coupling, as our own script fitted them to its levels and r²SCAN's", "program": "The DFT code and BoltzTraP2 26.3.1", "known_error": "In our only tests with gaps over 1 eV in r²SCAN, on three oxides and TiCoSb, whose gaps reach 2.2 eV, it fell short of all 14 measured coefficients, typically by a third."}, "notes": ["BoltzTraP2 interpolated the bands from 341 k-points that symmetry leaves distinct, and misses further points near the edges by about 1 meV.", "Each mass is that of one parabolic band with as many electrons and the same conductivity or Seebeck coefficient.", "The values without an axis are for grains of all orientations side by side. In so low a symmetry the axes are the conductivity's principal ones, which are found anew at each doping and temperature.", "While one sign of carrier conducts, the coefficient depends on how the relaxation time changes with energy, and not on its length. The second set of values has scattering in proportion to the density of states, which in doped crystals missed measurements by more, nearly always falling short, and sometimes had the wrong sign.", "Doping only moves the Fermi level in the static crystal's bands, which is crude at 10²¹ per cm³. Phonon drag and polarons are left out, and whether the crystal can be so doped or so heated isn't calculated.", "The remaining notes are on the crystal's structure and ground state.", "The gap in r²SCAN is typically 20 to 30% too narrow, by our tests."], "caution": "Some of these results are doubtful; see the notes after them.", "values": {"net_doping_per_cm3": [1e+18, 1e+19, 1e+20, 1e+21], "seebeck_coefficient_microvolt_per_K": {"300 K": [-722, -524, -326, -131], "600 K": [-776, -578, -379, -181], "900 K": [-808, -610, -411, -213]}, "seebeck_coefficient_with_scattering_by_density_of_states_microvolt_per_K": {"300 K": [-692, -494, -296, -109], "600 K": [-753, -554, -356, -159], "900 K": [-786, -588, -389, -191]}, "seebeck_coefficient_by_axis_microvolt_per_K": {"best conducting": {"300 K": [-698, -499, -301, -112], "600 K": [-760, -562, -364, -170], "900 K": [-797, -598, -400, -203]}, "second": {"300 K": [-746, -547, -348, -139], "600 K": [-781, -583, -383, -178], "900 K": [-808, -609, -410, -211]}, "third": {"300 K": [-764, -566, -366, -162], "600 K": [-805, -607, -408, -207], "900 K": [-830, -632, -433, -232]}}, "conductivity_over_relaxation_time_1e18_per_ohm_m_s": {"300 K": [0.0064, 0.064, 0.63, 5.8], "600 K": [0.0048, 0.048, 0.48, 4.4], "900 K": [0.0037, 0.037, 0.37, 3.4]}, "conductivity_over_relaxation_time_by_axis_1e18_per_ohm_m_s": {"best conducting": {"300 K": [0.011, 0.11, 1.0, 8.4], "600 K": [0.0067, 0.067, 0.66, 5.8], "900 K": [0.0048, 0.048, 0.48, 4.3]}, "second": {"300 K": [0.0057, 0.057, 0.57, 5.8], "600 K": [0.0048, 0.048, 0.48, 4.4], "900 K": [0.0037, 0.037, 0.37, 3.4]}, "third": {"300 K": [0.0029, 0.029, 0.3, 3.3], "600 K": [0.003, 0.03, 0.3, 2.9], "900 K": [0.0025, 0.025, 0.25, 2.4]}}, "fermi_level_above_the_conduction_band_bottom_eV": {"300 K": [-0.16, -0.1, -0.04, 0.04], "600 K": [-0.37, -0.25, -0.13, 0.0], "900 K": [-0.6, -0.42, -0.24, -0.05]}, "conductivity_mass_in_electron_masses": {"300 K": [4.4, 4.4, 4.5, 4.8], "600 K": [5.8, 5.8, 5.9, 6.4], "900 K": [7.6, 7.7, 7.7, 8.3]}, "seebeck_mass_in_electron_masses": {"300 K": [5.9, 5.9, 5.8, 5.0], "600 K": [4.5, 4.5, 4.4, 4.1], "900 K": [3.8, 3.8, 3.8, 3.6]}, "highest_power_factor_over_relaxation_time_1e10_W_per_m_K2_s": {"300 K": 11, "600 K": 14, "900 K": 15}, "doping_at_that_power_factor_per_cm3": {"300 K": 6e+20, "600 K": 9e+20, "900 K": 1e+21}, "seebeck_coefficient_at_that_power_factor_microvolt_per_K": {"300 K": -175, "600 K": -187, "900 K": -213}, "gap_of_these_bands_eV": 2.42}, "structure": {"cell": {"a": 6.529, "b": 6.843, "c": 7.091, "alpha": 91.83, "beta": 112.16, "gamma": 94.39}, "sites": [["Ag", "2i", 0.2327, 0.1306, 0.4544], ["Ag", "2i", 0.2549, 0.6505, 0.181], ["Cr", "2i", 0.2555, 0.1594, 0.9809], ["Cr", "2i", 0.3, 0.6559, 0.6852], ["O", "2i", 0.0463, 0.6394, 0.6637], ["O", "2i", 0.1278, 0.3508, -0.0031], ["O", "2i", 0.1666, 0.0674, 0.7485], ["O", "2i", 0.231, 0.0016, 0.1398], ["O", "2i", 0.343, 0.7955, 0.5174], ["O", "2i", 0.3882, 0.4424, 0.6659], ["O", "2i", 0.4609, 0.7566, 0.9358]], "relaxed_in": "r²SCAN", "starting_structure": "a measured one from the Crystallography Open Database"}, "ground_state": {"method": "r²SCAN", "program": "dft", "energy_above_hull_meV_per_atom": 0, "magnetic_order": "none"}, "notes_on_the_results": {"notes": ["The bands are r²SCAN's, corrected by a fit to HSE06's own levels at 40 k-points. Near the edges the fit misses a point that is left out of it by about 6 meV, on average.", "The bands have a gap of 2.42 eV, against a gap of 1.43 eV in r²SCAN with spin–orbit coupling.", "Within 0.3 eV of their bottom, the conduction bands have minima at Γ (one valley), at a point near k = (0.05, 0.25, −0.07) (2 valleys, 0.15 eV higher), at a point near k = (−0.58, 0.18, 0.27) (2 valleys, 0.21 eV higher) and at the zone-boundary point k = (0.5, −0.5, 0) (one valley, 0.30 eV higher). Here k is in the reciprocal axes of the conventional cell. Valleys with a barrier of under 15 meV between them count as one.", "The highest power factor is sought among the dopings of 10¹⁷ to 10²¹ per cm³ that give the coefficient the carriers' own sign, and leave the Fermi level within 0.5 eV of the gap. At 900 K it is still rising at one of those limits."]}, "run_times": {"this_property": ["r²SCAN+SOC single point with band energies, 9 runs (22 atoms, 36 k-points): from 28 s (bands at 10 k-points) to 76 s (bands at 55 k-points) on 16 vCPUs (Intel Xeon), summing to 8.8 min.", "Gaussian-process model of a hybrid's correction to the bands, 3 runs: 1 to 3 s each on 4 vCPUs (AMD EPYC), summing to 7 s.", "HSE06+SOC single point with band energies, 5 runs (22 atoms, 18 k-points, bands at 6 k-points, light settings): 2.4 to 3.5 min each on 32 vCPUs (Intel Xeon), summing to 15 min.", "BoltzTraP2, band interpolation and Boltzmann transport (22 atoms, 18 bands, 341 irreducible k-points): 4 s on 4 vCPUs (AMD EPYC).", "BoltzTraP2, band interpolation and search for valleys (22 atoms, 18 bands, 341 irreducible k-points): 2 s on 4 vCPUs (AMD EPYC).", "Together these used 10 vCPU-hours."]}}